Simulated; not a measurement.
{"formula": "Y3Ir2", "space_group": "R-3c", "property": "electric field gradients and quadrupole couplings", "method": {"name": "r²SCAN", "program": "dft", "known_error": "These runs use's own PAW data, which differ from the ground state's."}, "notes": ["The gradients are for atoms at rest. Vzz is the tensor's principal value of largest size. A coupling is the size of eQVzz/h, for the isotope's tabulated quadrupole moment Q (Stone, IAEA, INDC(NDS)-0833, 2021).", "Spin–orbit coupling is left out, which can move the gradients at and beside Ir. In our tests it moved some heavy elements' by next to nothing, and Bi's in Bi₂Se₃ by over half."], "caution": "Some of these results are doubtful; see the notes after them.", "structure": {"cell": {"a": 6.905, "c": 18.78}, "sites": [["Y", "18e", 0.3464, 0, 0.25], ["Ir", "12c", 0, 0, 0.172]], "relaxed_in": "r²SCAN", "starting_structure": "a guess, made by putting other elements into a known structure and scaling its cell"}, "values": {"sites": {"Y": {"Vzz_1e21_V_per_m2": 7.75, "asymmetry": 0.62}, "Ir": {"Vzz_1e21_V_per_m2": -18.7, "asymmetry": 0.0, "Vzz_axis": "along c (towards a neighbouring Ir)", "isotope": "191Ir", "quadrupole_coupling_size_MHz": 370, "highest_NQR_line_MHz": 185}}}, "ground_state": {"method": "r²SCAN", "program": "dft", "energy_above_hull_meV_per_atom": 113, "magnetic_order": "none"}, "notes_on_the_results": {"notes": ["By Löwdin's projections in the DFT code, Ir's d orbitals hold 8.24 electrons, and dxy + dx²−y² − (dxz + dyz)/2 − dz² is +0.07, with z along the axis of Vzz. These counts move charge from anions to cations, so they compare only between sites with like neighbours, and to about 0.03 electron. A positive imbalance makes Vzz more positive, but uneven p orbitals, which aren't counted, often outweigh it.", "The gradient at Ir is less sure than the known error says.", "At Y, a coarser mesh of k-points may change the gradient by up to a quarter, or by 0.04 × 10²¹ V/m² where it is small.", "The remaining notes are on the crystal's structure and ground state.", "Another structure of this formula, one built by analogy with a form of La₃Ir₂, in space group R-3, lies 93 meV per atom below the crystal.", "Another structure of this formula, one from the Materials Project in space group I4/mcm, lies 91 meV per atom below the crystal."]}, "run_times": {"this_property": ["r²SCAN single point with electric field gradients (10 atoms, 12×12×12 k-mesh): 3.0 min on 4 vCPUs (Intel Xeon).", "r²SCAN single point with electric field gradients on a coarser k-mesh as a check (10 atoms, 9×9×9 k-mesh): 62 s on 4 vCPUs (Intel Xeon).", "r²SCAN single point (10 atoms, 7×7×7 k-mesh): 16 s on 4 vCPUs (AMD EPYC).", "Together these used 17 vCPU-minutes."]}}